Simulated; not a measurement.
{"formula": "MgCd2Se2S", "space_group": "Cmc2_1", "property": "point defect", "of": {"defect": "S on Se's site"}, "method": {"name": "r²SCAN+rVV10 supercell at one k-point, searched from several starting structures in PBEsol, corrected for its size, and set against HSE06's band edges", "program": "VASP 6.6.1, with our DFT code for the band edges and the permittivity, and pydefect 0.10.1 for the correction"}, "notes": ["Charges from +2 to −2 were calculated, in a supercell of 48 atoms whose images lie 10.0 Å apart. There, at one mean-value k-point, away from Γ, VASP relaxed 17 defect structures with PBEsol, and then, with r²SCAN+rVV10, the best at each charge that the defect held. A relaxation stops, often at its first step in the second functional, once it is predicted to gain under 4 meV more in the first or 8 meV in the second, and that gain is counted. One that runs out of steps may have up to 50 meV left. The size correction (after Kumagai and Oba) uses a static permittivity of 8.1 to 8.7 by axis.", "An electron that might trap itself beside it wasn't sought. Only the nearest neighbours are listed, so longer bonds may be left out. HSE06 often makes so wide a gap too narrow, by a few tenths of an eV or, in the widest, by over 2 eV, so levels may lie further from one edge or both than is given, and one just inside the true gap may be missed. The edges' error also passes into the formation energies of charged states, and of those with a shallow or localised carrier.", "The remaining notes are on the crystal's structure and ground state.", "The gap in r²SCAN+rVV10 is typically 20 to 30% too narrow, by our tests."], "caution": "Some of these results are doubtful; see the notes after them.", "structure": {"cell": {"a": 12.679, "b": 7.286, "c": 6.844}, "sites": [["Mg", "4a", 0, 0.153, 0], ["Cd", "8b", 0.1608, 0.3266, 0.4818], ["Se", "8b", 0.1607, 0.327, 0.869], ["S", "4a", 0, 0.1538, 0.3571]], "relaxed_in": "r²SCAN+rVV10", "starting_structure": "a calculated one from the Alexandria database"}, "values": {"host_band_gap_eV": 2.46, "stable_charges": [0], "transition_levels": [], "formation_energy_with_fermi_level_at_valence_band_top_eV": {"0": 0.0}, "formation_energy_with_fermi_level_in_mid_gap_eV": 0.0, "growth_for_these_energies": {"favours_the_defect": "most", "chemical_potentials_from_elements_at_0_K_eV": {"S": -0.12, "Se": 0.0}, "in_equilibrium_with": ["the phases into which the crystal would decompose, in its place", "solid CdSe from the Materials Project", "solid CdS from the Materials Project"]}, "opposite_growth": {"chemical_potentials_from_elements_at_0_K_eV": {"S": -0.52, "Se": -0.07}, "in_equilibrium_with": ["the phases into which the crystal would decompose, in its place", "solid MgS from the Materials Project", "solid MgSe from the Materials Project"], "adds_to_formation_energy_eV": 0.33}}, "ground_state": {"method": "r²SCAN+rVV10", "program": "our DFT code", "energy_above_hull_meV_per_atom": 42, "magnetic_order": "none"}, "notes_on_the_results": {"notes": ["Aligned by the mean electrostatic potential, HSE06's valence-band top lies 0.32 eV below r²SCAN+rVV10's, and its conduction-band bottom 0.19 eV above r²SCAN+rVV10's, whose gap is 1.95 eV with the supercell's settings. Unless it is said below, a deep level stays put while those edges move, so its depth changes by that edge's shift.", "The defect is neutral at every Fermi level, with no level in the gap.", "At a charge of 0, it has 1 Mg at 2.45 Å and 3 Cd at 2.56 Å, where Se had 1 Mg at 2.56 Å and 3 Cd at 2.64 Å.", "These energies put the crystal 42 meV per atom above its competing phases of other formulas, so it is taken as level with them, which narrows the chemical potentials' range or fixes them.", "With the Fermi level at the valence-band top, the formation energy is 1.48 eV at a charge of +2. By these runs that charge is never stable, and in a larger cell the defect may not keep it."], "on_the_method": {"known_error": "This sort of defect wasn't checked systematically, but donors' levels deeper than 0.1 eV were 0.4 eV from measured ones on average, and anion vacancies' 0.6 eV; formation energies were 0.5 eV off for Schottky and Frenkel pairs, nearly all in halides, and a like calculation of neutral oxygen vacancies was 0.8 eV off."}}, "run_times": {"this_property": ["Our DFT code, r²SCAN single point, 2 runs (12 atoms): 14 s (36 k-points) and 30 s (120 k-points) on 4 vCPUs (AMD EPYC).", "Our DFT code, r²SCAN single point with band energies, 2 runs (12 atoms, 36 k-points): 13 s (bands at 4 k-points) and 38 s (bands at 55 k-points) on 4 vCPUs (AMD EPYC).", "Our DFT code, HSE06 single point with band energies (12 atoms, 36 k-points, bands at 1 k-point): 86 s on 16 vCPUs (AMD EPYC).", "Our DFT code, r²SCAN single point with band energies (12 atoms, 64 k-points, bands at 4 k-points): 12 s on 4 vCPUs (AMD EPYC 9R45).", "Our DFT code, r²SCAN DFPT Γ-point phonons, permittivity and Born charges with their ground state (12 atoms, 60 k-points, 5×5×5 k-mesh for the density and further k-points of its own for the field's response): 7.2 min on 4 vCPUs (Intel Xeon 6975P-C).", "pydefect, finite-size charge corrections, 17 runs: 2 to 5 s each on 4 vCPUs (AMD EPYC), summing to 41 s.", "Its runs, timed or not, include those on the perfect crystal, and any on an element, but not those behind its hull of competing phases."]}}